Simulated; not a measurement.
{"formula": "ScPtZn", "space_group": "Cmcm", "property": "shifts of the vibrations at Γ with pressure", "method": {"name": "harmonic modes at Γ, from force constants by perturbation theory in r²SCAN, in cells with 2% less and more volume, with the shape and atoms relaxed", "program": "The DFT code, with our own scripts for the modes and their slopes", "known_error": "In our only test on a metal, Sb, the slope was nearly twice the measured one, while in 14 insulators without moments, half of 62 measured slopes, all under 10 cm⁻¹ per GPa, were met within 0.4."}, "notes": ["A Grüneisen parameter is −d ln ν/d ln V, and a slope is that times the frequency over the bulk modulus, both at zero pressure and 0 K.", "In our tests, two codes' Grüneisen parameters differed by up to 0.15 for lines above 170 cm⁻¹, and mostly by up to 0.4 for those from 90 to 150, and none under 90 was compared. For a line near 90 cm⁻¹ that pressure softens fast, they were −5.9 and −4.4.", "In our tests on 20 non-magnetic metals in r²SCAN, 1.5 times the k-points along each axis changed the highest line's Grüneisen parameter by 3% or less in 18, and by 10 and 14% in the other two.", "The k-points can move a metal's low modes far: in our tests a denser mesh raised one by half in one metal, and made a large imaginary one real in another.", "The values leave out spin–orbit coupling."], "caution": "Some of these results are doubtful; see the notes after them.", "values": {"highest_mode_slope_cm-1_per_GPa": 3.3, "highest_mode_gruneisen_parameter": 1.77, "least_gruneisen_parameter_of_modes_from_50_cm-1": 0.0, "modes": [{"frequency_cm-1": 93, "symmetry": "B3g", "allowed_in": "Raman", "gruneisen_parameter": 1.6, "slope_cm-1_per_GPa": 1.1, "kinetic_energy_and_motion": "Pt 98%"}, {"frequency_cm-1": 94, "symmetry": "B1u", "allowed_in": "infrared", "gruneisen_parameter": 0.0, "slope_cm-1_per_GPa": 0.0, "kinetic_energy_and_motion": "Zn 91%"}, {"frequency_cm-1": 100, "symmetry": "Ag", "allowed_in": "Raman", "gruneisen_parameter": 1.3, "slope_cm-1_per_GPa": 1.0, "kinetic_energy_and_motion": "Pt 97%"}, {"frequency_cm-1": 101, "symmetry": "B2u", "allowed_in": "infrared", "gruneisen_parameter": 1.4, "slope_cm-1_per_GPa": 1.1, "kinetic_energy_and_motion": "Zn 74%, Pt 26%"}, {"frequency_cm-1": 102, "symmetry": "B1g", "allowed_in": "Raman", "gruneisen_parameter": 2.2, "slope_cm-1_per_GPa": 1.8, "kinetic_energy_and_motion": "Pt 100%"}, {"frequency_cm-1": 151, "symmetry": "B1u", "allowed_in": "infrared", "gruneisen_parameter": 2.2, "slope_cm-1_per_GPa": 2.5, "kinetic_energy_and_motion": "Zn 80%, Pt 18%"}, {"frequency_cm-1": 172, "symmetry": "Au", "allowed_in": "neither Raman nor infrared", "gruneisen_parameter": 2.08, "slope_cm-1_per_GPa": 2.7, "kinetic_energy_and_motion": "Zn 100%"}, {"frequency_cm-1": 175, "symmetry": "B1u", "allowed_in": "infrared", "gruneisen_parameter": 2.43, "slope_cm-1_per_GPa": 3.2, "kinetic_energy_and_motion": "Sc 83%"}, {"frequency_cm-1": 187, "symmetry": "B3u", "allowed_in": "infrared", "gruneisen_parameter": 1.83, "slope_cm-1_per_GPa": 2.6, "kinetic_energy_and_motion": "Sc 64%, Pt 29%"}, {"frequency_cm-1": 203, "symmetry": "B2u", "allowed_in": "infrared", "gruneisen_parameter": 2.22, "slope_cm-1_per_GPa": 3.4, "kinetic_energy_and_motion": "Zn 60%, Sc 32%"}, {"frequency_cm-1": 204, "symmetry": "B3u", "allowed_in": "infrared", "gruneisen_parameter": 1.91, "slope_cm-1_per_GPa": 3.0, "kinetic_energy_and_motion": "Zn 71%, Sc 22%"}, {"frequency_cm-1": 221, "symmetry": "B1g", "allowed_in": "Raman", "gruneisen_parameter": 1.43, "slope_cm-1_per_GPa": 2.4, "kinetic_energy_and_motion": "Sc 100%"}, {"frequency_cm-1": 223, "symmetry": "Ag", "allowed_in": "Raman", "gruneisen_parameter": 2.52, "slope_cm-1_per_GPa": 4.3, "kinetic_energy_and_motion": "Sc 97%"}, {"frequency_cm-1": 237, "symmetry": "B2u", "allowed_in": "infrared", "gruneisen_parameter": 2.17, "slope_cm-1_per_GPa": 3.9, "kinetic_energy_and_motion": "Sc 52%, Zn 45%"}, {"frequency_cm-1": 244, "symmetry": "B3g", "allowed_in": "Raman", "gruneisen_parameter": 1.77, "slope_cm-1_per_GPa": 3.3, "kinetic_energy_and_motion": "Sc 98%"}], "bulk_modulus_GPa": 131, "percent_change_of_axes_for_1_percent_of_volume": {"a": 0.19, "b": 0.5, "c": 0.31}}, "structure": {"cell": {"a": 4.232, "b": 9.251, "c": 5.241}, "sites": [["Sc", "4c", 0, 0.29, 0.25], ["Pt", "4c", 0, 0.599, 0.25], ["Zn", "4a", 0, 0, 0]], "relaxed_in": "r²SCAN", "starting_structure": "a calculated one from the Materials Project"}, "ground_state": {"method": "r²SCAN", "program": "dft", "energy_above_hull_meV_per_atom": 0, "magnetic_order": "none"}, "notes_on_the_results": {"notes": ["If it's really a metal, free electrons largely hide the infrared lines.", "A separate calculation of its harmonic spectrum, by frozen waves, found no imaginary mode at its own wavevectors.", "The remaining notes are on the crystal's structure and ground state.", "Learned potentials relaxed some other structures of this formula and put them higher, and DFT didn't calculate them, so one may still be lower."]}, "run_times": {"this_property": ["r²SCAN relaxation in a fixed cell, 8 runs (6 atoms, 960 k-points): from 9 s (1 step) to 14 s (4 steps) on 16 vCPUs (AMD EPYC), summing to 89 s.", "r²SCAN DFPT Γ-point phonons with their ground state, 3 runs (6 atoms, 960 k-points): 6.4 to 7.5 min each on 16 vCPUs (AMD EPYC), summing to 21 min.", "Together these used 6.1 vCPU-hours."]}}